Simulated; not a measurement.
{"material": "amorphous SiO₂/largely crystalline HfO₂ with an oxide layer of 50% Ta and 50% Zr, at 10.9×10¹⁴ cations/cm²", "family": "thinner and thicker dipole layers between amorphous silica and largely crystalline hafnia", "design": {"dopant": "Ta", "codopant": "Zr", "share": 50, "cations": 12}, "added_cations_1e14_per_cm2": {"Ta": 5.44, "Zr": 5.44}, "method": "Learned potentials made this structure. NEP89 quenched the two films, and PET-MAD relaxed them, and then, with every mass set to 25 u, melted the middle of the stack at 5000 K, held it at 3200 K for 4.5 ps, cooled it to 1400 K in 9 ps and then to 100 K, and relaxed it. r²SCAN at 500 eV (PAW, Γ point, dipole correction) then relaxed it for up to 12 steps, towards 0.12 eV/Å. Atoms tagged 0 stayed where the potentials put them, and those tagged 2 moved as one body. The undoped stacks' and crystalline oxides' values were calculated beforehand in the DFT code, with the same PAW files. A threshold shift is the vacuum step of a blank, which is the same stack with a layer of HfO₂, less this stack's. The blank's layer has as many cations as this one. What HSE06 adds to the blank is taken from a blank with eight. No cell was tested for whether bonds still join the silica to the hafnia.", "check_against_measurements": "At this dose the method failed its check. With La, Al and Y, mean shifts from the blank were 0.37 V off, where predicting no shift gives 0.29, though the three came out in the measured order. From the stack with no layer, which wasn't the check's zero, they were 0.20 V off. The measured values were interpolated or scaled from other doses, and the other elements and quantities are unchecked at this one. Measured with Ta alone, in other stacks: about +0.1 V from a cap of unknown dose (Sato et al., VLSI Symposium 2008). No measured shift was compared for Zr.", "limits": "There is no silicon channel, gate metal or fixed charge, and the layer was put at the interface by hand. The potentials have no explicit long-range electrostatics. PET-MAD's energies favour large dipoles more than r²SCAN's do, so it probably exaggerates differences between layers. The slab's free faces can set its gap. The melt's height is fixed by an assumed volume for each oxide, which the added thickness mostly repeats.", "note": "This is one small glass. Its step scatters from glass to glass by 0.6 to 1.2 V, depending on the layer, so only the mean of many is a prediction. A state's shares are as the DFT code divides it among the atoms, and another division would give other shares.", "zero_of_the_shifts": "The blank only adds HfO₂ to HfO₂, which should shift nothing, yet its vacuum step lies 0.41 ± 0.05 V from that of the stack with no layer, for an unknown cause. So the zero of these shifts is unsure by about that much, and those from the blank were mostly more negative than the measured ones. This layer's mean shift is negative from the blank and positive from the stack with no layer, so the calculation doesn't show which way it moves a threshold.", "threshold_shift_of_all_cells_V": {"mean": -0.177, "standard_error": 0.065, "cells": 128, "mean_from_the_stack_with_no_layer": 0.232}, "r2SCAN": {"vacuum_step_hafnia_less_silica_eV": -1.004, "slab_gap_eV": 3.551, "highest_filled_state_shares": {"O": 0.94, "Si": 0.0, "Hf": 0.04, "Ta": 0.01, "Zr": 0.01}, "lowest_empty_state_shares": {"O": 0.33, "Si": 0.02, "Hf": 0.0, "Ta": 0.61, "Zr": 0.04}, "threshold_shift_V": -0.751, "largest_force_left_eV_per_angstrom": 0.088, "dopants": {"Ta": {"effective_coordination_number": 5.01, "oxygen_bond_angstrom": 1.945, "share_of_its_oxygens_on_Si": 0.25, "share_of_its_oxygens_on_Hf": 0.62}, "Zr": {"effective_coordination_number": 5.68, "oxygen_bond_angstrom": 2.083, "share_of_its_oxygens_on_Si": 0.26, "share_of_its_oxygens_on_Hf": 0.55}}, "Si_O_Si_bridges": 41, "oxygens_on_one_Si": 14, "O_O_bonds": 0}, "structure_from_the_learned_potentials": {"cell_angstrom": [10.5, 10.5, 31.0], "elements": "O Si O Si O O O O O O Si O Si O O O O Si O Si O O O Si O O Si O O O O Si Si Si O O Si O Si O O O O O O O Si Si Si O Si O Si Si O Si O O O O Si O Si Si O O O O O O Si O O Hf O O Hf Hf Hf Hf O Hf O O Hf O Hf Hf Hf Hf O Hf O O O Hf O O Hf Hf O O O O O O O O O O O Hf Hf O O O O O Hf O Hf Hf O Hf Hf O O O Hf O O O O O O O Hf O O O O O O O O O O Ta O O Zr Zr Ta O Zr O O Zr O O O O O O O O Zr O O Ta O Ta Ta O O O O O O O Ta Zr O", "tags": "011100111010010010100100011001100000111000110001110100000111101111111011211212222112122221111221122112222122121211212221211211122221121111121211111111111111111111111111111111111111111", "positions_angstrom": [[3.092, 1.121, 7.669], [8.584, 7.968, 11.268], [5.36, 5.823, 9.846], [7.205, 0.025, 10.817], [2.183, 6.984, 5.877], [3.866, 6.94, 7.918], [10.472, 1.553, 12.164], [9.65, 8.092, 10.031], [1.525, 2.071, 9.778], [9.058, 6.115, 8.587], [1.947, 9.424, 10.965], [5.565, 9.463, 7.51], [1.804, 0.98, 8.634], [0.37, 5.898, 10.553], [3.583, 2.873, 5.854], [0.832, 9.074, 6.516], [7.823, 1.433, 10.262], [8.568, 6.41, 7.076], [1.814, 10.07, 9.483], [7.041, 9.083, 8.072], [3.903, 4.361, 8.152], [9.205, 7.329, 12.6], [1.005, 6.893, 8.189], [4.42, 4.039, 6.637], [9.868, 6.897, 6.187], [4.934, 6.645, 16.944], [7.181, 0.335, 15.208], [9.535, 0.22, 5.508], [8.294, 2.97, 8.137], [9.762, 3.219, 10.355], [5.933, 0.327, 11.712], [8.001, 0.454, 6.04], [0.483, 0.132, 6.242], [3.167, 1.306, 6.063], [6.786, 10.088, 5.303], [8.024, 4.979, 6.454], [2.25, 4.314, 13.036], [6.011, 5.27, 12.469], [5.089, 5.127, 13.826], [7.524, 7.674, 7.318], [7.779, 2.079, 5.862], [0.487, 0.898, 7.689], [6.986, 9.338, 9.674], [7.413, 6.896, 10.911], [7.997, 10.326, 7.57], [5.934, 3.531, 6.844], [3.774, 6.914, 6.274], [8.26, 2.958, 9.788], [1.843, 6.301, 11.105], [0.658, 9.562, 11.994], [7.532, 3.424, 6.786], [3.226, 10.035, 11.671], [3.947, 5.738, 9.025], [5.308, 9.598, 5.913], [4.627, 8.132, 5.562], [0.841, 7.464, 6.665], [4.285, 0.281, 5.496], [4.536, 6.574, 14.34], [8.338, 9.6, 11.711], [9.942, 8.696, 14.552], [0.602, 2.588, 11.007], [4.343, 5.45, 5.809], [10.316, 6.77, 9.326], [6.532, 5.512, 10.926], [7.319, 4.154, 10.415], [8.494, 0.524, 14.224], [1.682, 3.52, 11.743], [2.859, 5.519, 10.152], [5.951, 10.261, 14.463], [1.712, 0.873, 5.431], [9.235, 7.205, 14.206], [3.787, 3.994, 17.444], [3.87, 3.153, 23.691], [5.386, 3.031, 17.038], [2.818, 5.337, 22.063], [9.07, 8.4, 25.645], [5.175, 7.71, 18.714], [10.367, 3.148, 25.273], [2.456, 8.401, 24.172], [5.119, 3.149, 25.275], [6.591, 10.149, 23.883], [9.734, 3.533, 21.488], [2.059, 7.589, 16.022], [9.12, 6.648, 23.688], [9.289, 10.15, 21.569], [9.07, 1.402, 25.645], [10.367, 6.648, 25.273], [10.368, 10.148, 25.274], [7.704, 1.399, 24.17], [1.534, 6.654, 21.238], [2.692, 8.227, 22.085], [6.637, 0.921, 20.142], [4.067, 1.471, 16.403], [9.119, 10.148, 23.688], [3.821, 8.402, 25.649], [8.595, 8.82, 18.245], [3.648, 7.015, 20.021], [3.821, 4.905, 25.649], [2.455, 4.902, 24.174], [6.884, 4.687, 20.085], [7.003, 1.789, 16.029], [1.011, 4.899, 25.696], [3.821, 1.402, 25.648], [9.071, 4.9, 25.646], [1.342, 6.651, 23.884], [0.929, 4.977, 17.267], [9.121, 3.149, 23.687], [6.264, 8.398, 25.693], [10.419, 1.541, 21.846], [6.592, 3.148, 23.884], [3.417, 3.587, 20.121], [5.118, 10.148, 25.274], [2.168, 3.768, 18.539], [8.016, 8.483, 22.1], [6.263, 1.398, 25.696], [5.28, 9.644, 19.61], [1.342, 3.149, 23.886], [1.342, 10.151, 23.885], [7.705, 4.899, 24.17], [7.856, 1.1, 21.844], [2.454, 1.4, 24.174], [8.942, 6.808, 21.603], [5.277, 8.264, 22.03], [7.704, 8.399, 24.17], [4.053, 9.786, 21.56], [8.91, 4.525, 19.732], [9.519, 2.666, 16.238], [3.87, 10.15, 23.69], [5.118, 6.648, 25.274], [6.591, 6.648, 23.883], [3.87, 6.652, 23.689], [7.999, 4.886, 21.984], [10.158, 5.97, 14.608], [1.013, 8.399, 25.697], [8.082, 9.932, 19.814], [2.635, 1.421, 21.982], [4.422, 2.994, 21.61], [5.119, 1.008, 21.532], [0.044, 7.984, 21.631], [1.013, 1.398, 25.697], [8.096, 1.889, 18.81], [6.263, 4.898, 25.695], [4.279, 8.982, 17.262], [6.248, 2.921, 20.566], [1.239, 5.768, 19.487], [0.63, 3.021, 20.005], [3.653, 9.174, 14.409], [1.381, 1.208, 20.473], [10.154, 7.799, 17.406], [2.03, 5.891, 12.645], [3.792, 0.264, 18.255], [0.654, 9.085, 16.204], [10.093, 0.031, 13.219], [8.956, 7.255, 19.591], [9.969, 5.858, 18.44], [3.836, 4.179, 13.394], [0.08, 5.27, 21.855], [6.938, 5.97, 16.412], [3.27, 1.514, 13.853], [2.285, 1.692, 18.753], [5.387, 1.559, 18.515], [1.348, 3.787, 14.23], [0.227, 10.284, 20.126], [0.783, 0.351, 14.647], [5.886, 4.52, 15.175], [6.126, 6.571, 20.191], [4.439, 0.078, 13.109], [2.814, 10.197, 20.008], [9.944, 10.427, 17.435], [2.375, 1.385, 15.534], [7.054, 7.637, 17.778], [4.525, 6.574, 21.691], [8.676, 1.363, 17.182], [7.78, 7.052, 14.924], [8.803, 5.269, 16.859], [7.69, 10.077, 16.606], [1.584, 2.722, 16.484], [2.132, 7.84, 10.804], [2.15, 10.356, 16.744], [5.369, 4.856, 21.83], [3.841, 7.823, 15.661], [0.065, 4.309, 15.663], [6.484, 4.467, 18.033]]}, "structure_after_r2SCAN": {"cell_angstrom": [10.5, 10.5, 31.0], "elements": "O Si O Si O O O O O O Si O Si O O O O Si O Si O O O Si O O Si O O O O Si Si Si O O Si O Si O O O O O O O Si Si Si O Si O Si Si O Si O O O O Si O Si Si O O O O O O Si O O Hf O O Hf Hf Hf Hf O Hf O O Hf O Hf Hf Hf Hf O Hf O O O Hf O O Hf Hf O O O O O O O O O O O Hf Hf O O O O O Hf O Hf Hf O Hf Hf O O O Hf O O O O O O O Hf O O O O O O O O O O Ta O O Zr Zr Ta O Zr O O Zr O O O O O O O O Zr O O Ta O Ta Ta O O O O O O O Ta Zr O", "tags": "011100111010010010100100011001100000111000110001110100000111101111111011211212222112122221111221122112222122121211212221211211122221121111121211111111111111111111111111111111111111111", "positions_angstrom": [[3.092, 1.121, 7.669], [8.666, 8.105, 11.134], [5.39, 5.864, 9.8], [7.285, 0.124, 10.772], [2.183, 6.984, 5.877], [3.866, 6.94, 7.918], [10.466, 1.71, 12.087], [9.709, 8.193, 9.879], [1.573, 2.076, 9.773], [9.058, 6.115, 8.587], [2.049, 9.48, 10.902], [5.565, 9.463, 7.51], [1.804, 0.98, 8.634], [0.385, 5.98, 10.57], [3.583, 2.873, 5.854], [0.832, 9.074, 6.516], [7.916, 1.533, 10.258], [8.568, 6.41, 7.076], [1.838, 10.043, 9.405], [7.041, 9.083, 8.072], [3.903, 4.361, 8.152], [9.4, 7.481, 12.404], [1.005, 6.893, 8.189], [4.42, 4.039, 6.637], [9.868, 6.897, 6.187], [5.273, 7.029, 16.695], [7.184, 0.396, 15.044], [9.535, 0.22, 5.508], [8.294, 2.97, 8.137], [9.856, 3.35, 10.257], [6.051, 0.45, 11.704], [8.001, 0.454, 6.04], [0.483, 0.132, 6.242], [3.167, 1.306, 6.063], [6.786, 10.088, 5.303], [8.024, 4.979, 6.454], [2.483, 4.329, 12.958], [6.215, 5.462, 12.375], [5.274, 5.361, 13.692], [7.524, 7.674, 7.318], [7.779, 2.079, 5.862], [0.487, 0.898, 7.689], [6.991, 9.417, 9.662], [7.501, 7.025, 10.774], [7.997, 10.326, 7.57], [5.934, 3.531, 6.844], [3.774, 6.914, 6.274], [8.334, 3.044, 9.766], [1.869, 6.352, 11.12], [0.782, 9.74, 11.907], [7.532, 3.424, 6.786], [3.377, 10.131, 11.474], [3.947, 5.738, 9.025], [5.308, 9.598, 5.913], [4.627, 8.132, 5.562], [0.841, 7.464, 6.665], [4.285, 0.281, 5.496], [4.665, 6.803, 14.132], [8.437, 9.708, 11.606], [10.29, 8.852, 14.354], [0.659, 2.691, 10.953], [4.343, 5.45, 5.809], [10.323, 6.793, 9.305], [6.635, 5.635, 10.816], [7.41, 4.263, 10.347], [8.53, 0.504, 14.084], [1.768, 3.568, 11.719], [2.861, 5.551, 10.15], [5.934, 10.186, 14.431], [1.712, 0.873, 5.431], [9.545, 7.388, 13.998], [4.039, 4.446, 17.005], [4.439, 3.71, 23.391], [5.648, 3.461, 16.727], [3.352, 5.86, 21.779], [9.64, 8.956, 25.346], [5.524, 8.164, 18.407], [10.936, 3.705, 24.974], [3.025, 8.958, 23.873], [5.688, 3.706, 24.976], [7.16, 10.706, 23.584], [10.24, 4.04, 21.214], [2.371, 7.834, 16.043], [9.689, 7.204, 23.388], [9.747, 10.739, 21.237], [9.639, 1.958, 25.346], [10.936, 7.205, 24.974], [10.938, 10.704, 24.975], [8.273, 1.955, 23.87], [2.084, 7.164, 20.882], [3.222, 8.75, 21.804], [7.07, 1.429, 19.757], [4.207, 1.978, 16.118], [9.688, 10.704, 23.388], [4.39, 8.958, 25.349], [8.908, 9.202, 17.996], [4.038, 7.52, 19.747], [4.39, 5.462, 25.35], [3.024, 5.458, 23.874], [7.369, 5.188, 19.815], [7.056, 1.95, 15.648], [1.581, 5.456, 25.396], [4.39, 1.959, 25.348], [9.64, 5.457, 25.347], [1.911, 7.207, 23.585], [1.263, 5.383, 16.981], [9.69, 3.706, 23.388], [6.833, 8.955, 25.394], [10.96, 2.043, 21.623], [7.162, 3.705, 23.585], [3.948, 4.209, 19.774], [5.688, 10.705, 24.975], [2.556, 4.277, 18.288], [8.588, 9.037, 21.814], [6.832, 1.955, 25.397], [5.681, 10.097, 19.261], [1.911, 3.706, 23.587], [1.911, 10.708, 23.586], [8.274, 5.455, 23.87], [8.378, 1.71, 21.449], [3.023, 1.957, 23.874], [9.503, 7.352, 21.331], [5.807, 8.761, 21.682], [8.273, 8.956, 23.871], [4.575, 10.274, 21.247], [9.366, 4.846, 19.428], [9.552, 2.954, 15.551], [4.439, 10.707, 23.39], [5.687, 7.205, 24.974], [7.16, 7.205, 23.583], [4.44, 7.208, 23.39], [8.521, 5.443, 21.671], [10.463, 6.125, 14.325], [1.582, 8.956, 25.398], [8.488, 10.402, 19.524], [3.175, 2.016, 21.682], [4.892, 3.516, 21.267], [5.616, 1.506, 21.184], [0.6, 8.491, 21.142], [1.582, 1.955, 25.398], [8.42, 2.3, 18.27], [6.832, 5.454, 25.396], [4.543, 9.376, 16.973], [6.706, 3.424, 20.208], [1.708, 6.23, 19.159], [1.137, 3.522, 19.769], [3.498, 9.37, 14.191], [1.87, 1.707, 20.219], [10.499, 8.193, 17.225], [2.122, 5.89, 12.636], [4.128, 0.701, 17.962], [1.029, 9.415, 15.969], [10.21, 0.175, 13.141], [9.216, 7.585, 19.333], [10.384, 6.269, 18.195], [4.083, 4.333, 13.25], [0.601, 5.795, 21.519], [7.252, 6.303, 16.246], [3.355, 1.702, 13.627], [2.83, 2.212, 18.567], [5.711, 1.999, 18.196], [1.764, 3.728, 14.272], [0.628, 10.884, 19.759], [0.905, 0.67, 14.502], [6.141, 4.816, 15.005], [6.47, 7.016, 19.851], [4.467, 0.223, 12.984], [3.23, 10.658, 19.766], [10.138, 10.736, 16.998], [2.467, 1.896, 15.36], [7.408, 7.959, 17.523], [5.036, 7.062, 21.389], [8.866, 1.656, 16.656], [8.101, 7.306, 14.721], [9.172, 5.605, 16.668], [7.786, 10.326, 16.482], [1.538, 2.991, 16.56], [2.195, 7.886, 10.869], [2.388, 10.808, 16.535], [5.898, 5.35, 21.57], [4.071, 8.121, 15.456], [0.264, 4.562, 15.532], [6.805, 4.85, 17.761]]}, "run_times": ["melt and quench of 2 cells with the learned potential PET-MAD, 64 runs (183 atoms): 2,191 to 5,471 s each on 4 vCPUs (AMD EPYC, Intel Xeon).", "r²SCAN relaxation, 128 runs (183 atoms): 156 to 1,100 s each on 16 vCPUs (AMD EPYC, Intel Xeon).", "HSE06 single point, 4 runs (183 atoms): 549 to 808 s each on 16 vCPUs (AMD EPYC)."]}